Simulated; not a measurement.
{"formula": "Ti4Ru5Al", "space_group": "P4/mmm", "property": "relaxed structure and formation energy", "method": {"name": "r²SCAN", "program": "dft", "known_error": "On alloys and other crystals with few anions or none in our tests, it missed measured formation enthalpies by 0.05 eV per atom and volumes by 1.5% on average. Its competing phases and elements may have used one too. Put on one zero, their energies agreed within 0.13 meV per atom in nine of ten, but about one magnetic run in fifty ended in another state."}, "notes": ["A learned potential took the relaxation's first steps, and DFT finished it. No distortion of lower symmetry was looked for, except any that an order of spins or orbitals brings, so the crystal may be unstable against one.", "The hull is built from a list of measured and predicted phases of these elements, in the same method. Most of those were relaxed by a learned potential and then loosely by DFT, which in a few left the potential's cell as it was.", "In our tests the cohesive energies of 22 transition metals missed by 0.4 eV per atom on average, and a compound carries its elements' errors in proportion.", "The states at the Fermi level are averaged over about 0.1 eV.", "A label such as Ti1 counts that element's sites, in the structure's order.", "The formation energy is relative to ω-Ti (lower in r²SCAN than its usual form), hcp Ru and fcc Al.", "Our list of phases has no other structure of this formula, so none was compared."], "structure": {"cell": {"a": 3.056, "c": 15.209}, "sites": [["Ti", "2g", 0, 0, 0.102], ["Ti", "2g", 0, 0, 0.306], ["Ru", "1c", 0.5, 0.5, 0], ["Ru", "2h", 0.5, 0.5, 0.2006], ["Ru", "2h", 0.5, 0.5, 0.4011], ["Al", "1b", 0, 0, 0.5]], "relaxed_in": "r²SCAN", "before_relaxation": {"source": "a calculated one from the Open Quantum Materials Database", "space_group": "P4/mmm", "cell": {"a": 3.068, "c": 15.251}, "sites": [["Ti", "2g", 0, 0, 0.1022], ["Ti", "2g", 0, 0, 0.3062], ["Ru", "1c", 0.5, 0.5, 0], ["Ru", "2h", 0.5, 0.5, 0.2007], ["Ru", "2h", 0.5, 0.5, 0.4009], ["Al", "1b", 0, 0, 0.5]]}}, "values": {"formation_energy_eV_per_atom": -0.85, "energy_above_hull_meV_per_atom": 11, "cohesive_energy_eV_per_atom": 6.23, "band_gap_eV": 0.0, "states_at_fermi_level_per_eV_per_atom": 0.22, "unenhanced_sommerfeld_coefficient_mJ_per_K2_per_mol_of_atoms": 0.51, "density_g_per_cm3": 8.46, "volume_Å3_per_atom": 14.2, "magnetic_order": "none", "dimensions_of_bonding": 3, "is_polar": false, "nearest_neighbours_Å": {"Ti–Ru": 2.6, "Ru–Al": 2.63}, "neighbours": {"Ti1": "8 Ru (4 at 2.63 and 4 at 2.66 Å) and 6 Ti (4 at 3.06 and 2 at 3.10 Å)", "Ti2": "8 Ru (4 at 2.60 and 4 at 2.69 Å), 1 Al at 2.95 Å and 5 Ti (4 at 3.06 and 1 at 3.10 Å)", "Ru1": "8 Ti at 2.66 Å and 6 Ru (2 at 3.05 and 4 at 3.06 Å)", "Ru2": "8 Ti (4 at 2.63 and 4 at 2.69 Å) and 6 Ru (2 at 3.05 and 4 at 3.06 Å)", "Ru3": "4 Ti at 2.60 Å, 4 Al at 2.63 Å and 6 Ru (1 at 3.01, 1 at 3.05 and 4 at 3.06 Å)", "Al": "8 Ru at 2.63 Å, 2 Ti at 2.95 Å and 4 Al at 3.06 Å"}, "lowest_mixture_of_other_formulas": [{"formula": "Ti5Ru6Al", "space_group": "Immm", "share_of_atoms": 0.6, "formation_energy_eV_per_atom": -0.86, "structure_is_from": "Alexandria"}, {"formula": "Ti3Ru4Al", "space_group": "I4/mmm", "share_of_atoms": 0.4, "formation_energy_eV_per_atom": -0.865, "structure_is_by_analogy": true}], "energy_above_that_mixture_meV_per_atom": 11}, "notes_on_the_results": {"notes": ["The relaxed crystal is itself among the listed phases, one from OQMD.", "No lower state came from starting with parallel spins."]}, "run_times": {"relaxation_and_ground_state": ["The learned potential PET-MAD, first guess at the structure, which DFT may not use (10 atoms): 10 s on 4 vCPUs (AMD EPYC).", "r²SCAN single point, 5 runs (10 atoms): from 10 s (64 k-points, spin-polarised) to 21 s (676 k-points) on 4 vCPUs (AMD EPYC), summing to 79 s.", "r²SCAN relaxation (10 atoms, 288 k-points, 5 steps): 9 s on 16 vCPUs (AMD EPYC).", "r²SCAN single point with band energies (10 atoms, 324 k-points, bands at 162 k-points): 6 s on 16 vCPUs (AMD EPYC).", "Together these used 9.9 vCPU-minutes."]}}